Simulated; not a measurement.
{"formula": "VFePdPt", "space_group": "I-4m2", "property": "magnetic ground state among collinear orders", "method": {"name": "r²SCAN", "program": "dft", "known_error": "On metals of V to Ni other than oxides and halides in our tests, it told rightly whether a magnet has a net moment or is an antiferromagnet in 82 of 96, made strong magnets' net moments 14% too large on average, and gave moments to 13 of 22 that have no magnetic order. Its competing phases and elements may have used any of our builds. Put on one zero, their energies agreed within 0.13 meV per atom in nine of ten, but about one magnetic run in fifty ended in another state."}, "notes": ["The moments are spins alone, and a site's is that within a sphere whose radius is about 0.4 of its atom's shortest bond.", "The values with spin–orbit coupling rest on a further run, with no atom moved and the spins started along c. All the others leave it out.", "Moments that are too large can reverse the polarisation's sign, as they do in iron.", "r²SCAN puts the magnetic metals Cr, Fe and Co too low in energy beside many of their compounds, so one that has been made can seem unstable, most of all where that element is among its competing phases.", "In our tests r²SCAN made most magnetic metals' net moments too large, a few by over half. A weak moment can be several times too large, and even a large one may not be real."], "caution": "Some of these results are doubtful; see the notes after them.", "values": {"magnetic_order": "ferrimagnetic", "kind_of_order_is_decided_in_this_method": true, "net_moment_μB_per_formula_unit": 1.19, "magnetisation_T": 0.25, "site_moments_μB": {"V": -1.89, "Fe": 3.11, "Pd": 0.14, "Pt": 0.23}, "spin_polarisation_at_fermi_level_percent": -61, "with_spin_orbit": {"sizes_of_spin_moments_μB": {"V": 1.87, "Fe": 3.11, "Pt": 0.23}, "net_spin_moment_μB_per_formula_unit": 1.21}, "without_it_on_the_same_k_points": {"sizes_of_spin_moments_μB": {"V": 1.89, "Fe": 3.11, "Pt": 0.24}, "net_spin_moment_μB_per_formula_unit": 1.2}, "list_of_orders": [{"order": "the ground state's order (spins opposed in all of the Fe–V pairs at 2.72 Å, none of the V–V pairs at 3.81 Å and none of the Fe–Fe pairs at 3.81 Å)", "energy_meV_per_magnetic_atom": 0}, {"order": "spins opposed in 3/4 of the Fe–V pairs at 2.72 Å, half of the V–V pairs at 3.81 Å and half of the Fe–Fe pairs at 3.81 Å (1.4 μB on V)", "energy_meV_per_magnetic_atom": 142}, {"order": "spins opposed in half of the Fe–V pairs at 2.72 Å, all of the V–V pairs at 3.81 Å and none of the Fe–Fe pairs at 3.81 Å", "energy_meV_per_magnetic_atom": 164}]}, "structure": {"cell": {"a": 3.81, "c": 7.756}, "sites": [["V", "2a", 0, 0, 0], ["Fe", "2c", 0, 0.5, 0.25], ["Pd", "2b", 0, 0, 0.5], ["Pt", "2d", 0, 0.5, 0.75]], "relaxed_in": "r²SCAN", "starting_structure": "a calculated one from the Alexandria database"}, "ground_state": {"method": "r²SCAN", "program": "dft", "energy_above_hull_meV_per_atom": 62}, "notes_on_the_results": {"notes": ["By their coarse meshes of k-points, the list's energies can be several meV off.", "The polarisation is averaged over about 0.1 eV, and is negative since it favours the minority spin.", "Spins are opposed in all of the Fe–V pairs at 2.72 Å and in none of the Fe–Fe pairs at 3.81 Å.", "This is the lowest state found from ten collinear starts. The list's distances and energies, per V or Fe atom, are from rougher runs with fewer k-points, on the structure relaxed from parallel spins. Some spins of a parallel start turned over by themselves, so there is no relaxed parallel state to compare with. The list leaves out further states, from +184 up."]}}